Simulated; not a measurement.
{"formula": "ZrSiS", "space_group": "P4/nmm", "property": "orbital make-up of the electronic states", "method": {"name": "r²SCAN, with Löwdin's projections of the states", "program": "our DFT code", "known_error": "In our tests on 61 crystals, our DFT code and VASP agreed within 0.05 eV on a centre and 1 point on a share nine times in ten, but another choice of orbitals often changes a share by 10 to 60% of itself, and typically moves a centre by 0.1 eV, or by 0.3 for an early metal's d and 0.7 for a metal's p."}, "notes": ["Our DFT code projects the states on free atoms' orbitals, made orthogonal by Löwdin's method, and our own script averages over energy, so counts and shares are approximate.", "A shell's centre is the mean energy of the middle 80% of its filled states, over all its element's atoms, and its marks are the means around their 10% and 90% points. Its count includes its share of the bonds, so a formally empty shell has one too.", "Energies are from the Fermi level, and states are counted down to −17 eV. A shell may have gaps between its marks, so its centre is a mean and needn't be a level. Weight in a distant band can pull a mark far out, and the centre too.", "Densities of states are of both spins, and are converged to about 5%, except beside narrow peaks and in dips. Those at the Fermi level are averaged over about 0.1 eV, so beside a steep edge they take in its tail.", "The rest of the states lies in shells that aren't named, such as most elements' outer s, or in no orbital, as between the atoms. Most metals' empty p shells aren't projected on, so their neighbours' counts and shares take in part of that weight."], "values": {"filled_shells": {"Zr 4d": {"electrons_per_atom": 3.0, "centre_eV": -3.81, "lower_mark_eV": null, "upper_mark_eV": -1.2}, "Si 3p": {"electrons_per_atom": 2.8, "centre_eV": -4.11, "lower_mark_eV": null, "upper_mark_eV": -1.6}, "S 3p": {"electrons_per_atom": 4.6, "centre_eV": -4.66, "lower_mark_eV": -6.5, "upper_mark_eV": -2.6}}, "states_at_the_fermi_level_per_eV_per_atom": 0.12, "mean_states_per_eV_per_atom_in_ranges_from_the_fermi_level": {"−1.5 to 0 eV": 0.15, "−0.3 to 0 eV": 0.094, "0 to 0.3 eV": 0.19, "0 to 1.5 eV": 0.39}, "shares_at_the_fermi_level_percent": {"Zr 4d": 67, "Si 3p": 14, "S 3p": 10, "the rest": 9}, "states_at_the_fermi_level_per_eV_per_atom_of_its_element": {"Zr 4d": 0.24, "Si 3p": 0.05, "S 3p": 0.036}}, "structure": {"origin_choice": 2, "cell": {"a": 3.549, "c": 8.145}, "sites": [["Zr", "2c", 0.25, 0.25, 0.2684], ["Si", "2a", 0.75, 0.25, 0], ["S", "2c", 0.25, 0.25, 0.6228]], "relaxed_in": "r²SCAN", "starting_structure": "a measured one from the Crystallography Open Database"}, "ground_state": {"method": "r²SCAN", "program": "our DFT code", "energy_above_hull_meV_per_atom": 0, "magnetic_order": "none"}, "notes_on_the_results": {"notes": ["Part of Zr 4d lies far down, among the s bands, which pull its lower mark down to −9.4 eV, so that isn't given as a value.", "Part of Si 3p lies far down, among the s bands, which pull its lower mark down to −9.3 eV, so that isn't given as a value.", "Within 1.5 eV of the Fermi level the density of states, per eV and atom and averaged over about 0.1 eV, is highest (0.65) at +1.30 eV. Within 1.5 eV of the Fermi level it is lowest (0.056) at −0.05 eV."]}, "run_times": {"this_property": ["Our DFT code, r²SCAN single point with density of states (6 atoms, 500 k-points, 2,888-point k-mesh for the density of states): 23 s on 4 vCPUs (Intel Xeon)."]}}